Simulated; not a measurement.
{"formula": "BaPtAs2", "space_group": "Cmcm", "property": "surface energy and work function", "of": {"face": "(0 1 0)", "termination": "As, with Ba at 1.14 Å beneath it as cut"}, "method": {"name": "r²SCAN on a slab", "program": "dft", "known_error": "In our r²SCAN tests, work functions were 0.2 eV too low on average and up to 0.7 (37 faces of 16 crystals), and five elements' mean surface energies within 21% of measurement; compounds' are untested."}, "notes": ["The surface stress is rough: in our test on one face of a metal, it went from 0.8 to 1.9 N/m with the mesh and the thickness.", "The cut breaks 18.3 Ba–As (3.41 Å) and 9.1 As–As (2.68 Å) bonds per nm², for the two new faces together.", "The slab is bare and stoichiometric. A learned potential (PET-OMat) chose its cut and starting positions, from which r²SCAN relaxed it. A reconstruction may have been missed, and no other thickness was tried.", "The values leave out spin–orbit coupling."], "structure": {"cell": {"a": 4.708, "b": 17.192, "c": 4.647}, "sites": [["Ba", "4c", 0, 0.1049, 0.25], ["Pt", "4c", 0, 0.3114, 0.25], ["As", "4c", 0, 0.4612, 0.25], ["As", "4c", 0, 0.7495, 0.25]], "relaxed_in": "r²SCAN", "starting_structure": "a calculated one from the Materials Project", "slab": {"atoms": 16, "thickness_A": 17.2, "surface_cell": {"a": 4.65, "b": 4.71, "gamma": 90.0}}}, "values": {"surface_energy_J_per_m2": 0.7, "work_function_eV": 4.46, "tensile_surface_stress_averaged_over_directions_N_per_m": 0.7, "outer_atoms_move_out_from_slab_middle_A": {"As": -0.17}}, "ground_state": {"method": "r²SCAN", "program": "dft", "energy_above_hull_meV_per_atom": 27, "magnetic_order": "none"}, "run_times": {"this_property": ["The learned potential PET-OMat, first guess at the structure, which DFT may not use (8 atoms): 8 s on 4 vCPUs (AMD EPYC).", "The learned potential PET-OMat, screening and relaxations of candidate slabs, 3 runs (at most 112 atoms): from 25 s (1 face) to 2.2 min (13 faces) on 16 vCPUs, summing to 3.5 min.", "r²SCAN relaxation in a fixed cell, 3 runs (cell with vacuum): from 29 s (16 atoms, 64 k-points, 5 steps) to 61 s (24 atoms, 40 k-points, 6 steps) on 16 vCPUs (AMD EPYC), summing to 2.3 min.", "r²SCAN single point, 6 runs: from 24 s (8 atoms, 1,152 k-points) to 49 s (24 atoms, 84 k-points, cell with vacuum) on 16 vCPUs (AMD EPYC), summing to 3.3 min.", "Together these used 2.4 vCPU-hours.", "These runs were for 3 cuts of its faces together."]}}